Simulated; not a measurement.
{"formula": "NpPu2N3", "space_group": "Immm", "property": "band gap", "method": {"name": "HSE06, without phonons or spin–orbit coupling", "program": "dft", "known_error": "In our tests HSE06 left no gap in two magnets that are measured to have one of about 1 eV or more."}, "notes": ["The calculation keeps the crystal's symmetry, so it could miss a gap that needs orbitals or charges to order, or atoms to pair.", "The remaining notes are on the crystal's structure and ground state.", "A partly filled 5f shell has several states in r²SCAN, and a calculation can end in one that is up to 0.1 eV per atom above the lowest, with another gap and another ranking of the magnetic orders. In our tests, r²SCAN's volumes for metals with moments on uranium, plutonium or americium ran from 6% too small to 15% too large.", "The ground state's moments on neptunium and plutonium are the spins alone, without the orbital moments that spin–orbit coupling brings. The real moments on neptunium and plutonium, and their order, may be quite different, and in many such metals they vanish.", "DFT can miss strong correlation in the 5f bands of neptunium and plutonium, so the real states at the Fermi level may be quite different.", "r²SCAN can give a metal moments that are too large, or that the real one lacks, and can choose the wrong order."], "caution": "The crystal's structure or ground state is in some doubt; see the notes after the results.", "structure": {"cell": {"a": 3.501, "b": 4.951, "c": 10.525}, "sites": [["Np", "2a", 0, 0, 0], ["Pu", "4i", 0, 0, 0.3319], ["N", "2d", 0.5, 0, 0.5], ["N", "4j", 0.5, 0, 0.1608]], "relaxed_in": "r²SCAN", "starting_structure": "a calculated one from the Alexandria database"}, "values": {"band_gap_eV": 0.0}, "ground_state": {"method": "r²SCAN", "program": "dft", "energy_above_hull_meV_per_atom": 6, "band_gap_eV": 0.0, "band_gap_with_spin_orbit_eV": 0.0, "magnetic_order": "antiferromagnetic"}, "notes_on_the_results": {"notes": ["The remaining notes are on the crystal's structure and ground state.", "Spin–orbit coupling takes the ground state's density of states at the Fermi level from 0.71 to 0.95 per eV per atom. So large a change may come from a sharp peak, and is then unreliable."]}, "run_times": {"this_property": ["HSE06 single point with band energies, 2 runs (12 atoms, 96 k-points, bands at 12 k-points, spin-polarised): 33 to 60 min each on 16 vCPUs (Intel Xeon).", "PBEsol+U single point, 3 runs (12 atoms, 18 k-points, spin-polarised): 41 to 58 s each on 4 vCPUs (Intel Xeon), summing to 2.4 min.", "PBEsol+U search for the lowest filling of the orbitals (12 atoms, 18 k-points, spin-polarised, light settings): 9.9 min on 4 vCPUs (Intel Xeon).", "HSE06 single point with band energies, with its SCF unconverged, 4 runs (12 atoms, 96 k-points, bands at 12 k-points, spin-polarised): 4.1 to 14 min each on 16 vCPUs (Intel Xeon), summing to 30 min.", "Together these used 34 vCPU-hours."]}}